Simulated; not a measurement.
{"formula": "Nd5Tc2O12", "space_group": "C2/m", "property": "band gap", "method": {"name": "HSE06, without phonons or spin–orbit coupling", "program": "our DFT code", "known_error": "In our one test on a magnet of a 4d or 5d metal HSE06's gap was about 2 eV wider than the measured one, and in 44 magnetic insulators of 3d metals it missed by 0.7 eV on average."}, "notes": ["Whether the gap is direct is judged in the zone of the magnetic cell, which is twice as large as the crystal's primitive cell and folds its bands.", "Real 4f levels can lie within the gap, and absorb light below it.", "The remaining notes are on the crystal's structure and ground state.", "Nd is calculated as trivalent, with its 4f electrons held in the core, so their moment and levels are left out. Its PAW file is pslibrary's, regenerated with an added f projector that was set by agreement with VASP.", "r²SCAN can choose the wrong magnetic order, or give one to a crystal that really has none."], "caution": "Some of these results are doubtful; see the notes after them.", "structure": {"cell": {"a": 12.816, "b": 5.821, "c": 7.74, "beta": 107.72}, "sites": [["Nd", "2a", 0, 0, 0], ["Nd", "4i", 0.3071, 0, 0.1443], ["Nd", "4i", 0.3121, 0, 0.6683], ["Tc", "4h", 0, 0.2222, 0.5], ["O", "4i", 0.0008, 0, 0.6936], ["O", "4i", 0.4992, 0, 0.3329], ["O", "8j", 0.1551, 0.2514, 0.0772], ["O", "8j", 0.1588, 0.2493, 0.5784]], "relaxed_in": "r²SCAN", "starting_structure": "a calculated one from the Open Quantum Materials Database"}, "values": {"band_gap_eV": 1.17, "gap_type": "indirect", "least_direct_gap_eV": 1.24}, "ground_state": {"method": "r²SCAN", "program": "our DFT code", "energy_above_hull_meV_per_atom": 0, "band_gap_eV": 0.2, "magnetic_order_without_4f_moments": "antiferromagnetic"}, "notes_on_the_results": {"notes": ["HSE06's state is the lower of two that were found with the d or f orbitals filled differently, by 5 meV per atom.", "HSE06 can hold up moments and open a false gap in a compound of a 4d or 5d metal that is really a metal, as many ruthenates and molybdates are."]}, "run_times": {"this_property": ["Our DFT code, HSE06 single point with band energies, 2 runs (38 atoms, 18 k-points, bands at 8 k-points, spin-polarised): 19 to 32 min each on 32 vCPUs (Intel Xeon).", "Our DFT code, PBEsol+U single point, 6 runs (38 atoms, 6 k-points, spin-polarised): 33 to 73 s each on 4 vCPUs (Intel Xeon), summing to 4.8 min.", "Our DFT code, PBEsol+U single point, 2 runs (38 atoms, 6 k-points, spin-polarised): 93 s to 2.0 min each on 16 vCPUs (Intel Xeon).", "Our DFT code, PBEsol+U search for the lowest filling of the orbitals (38 atoms, 6 k-points, spin-polarised, light settings): 11 min on 4 vCPUs (Intel Xeon).", "Together these used 30 vCPU-hours."]}}